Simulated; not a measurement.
{"formula": "TiTaCr", "space_group": "Amm2", "property": "a calculation that gave no result", "of": {"calculation": "magnetocrystalline anisotropy", "settings": {"functional": "r2SCAN", "self-consistent": false}}, "method": {"name": "magnetocrystalline anisotropy, for the crystal as relaxed in r²SCAN", "program": "dft"}, "notes": ["The remaining notes are on the crystal's structure and ground state.", "r²SCAN puts the magnetic metals Cr, Fe and Co too low in energy beside many of their compounds, so one that has been made can seem unstable, most of all where that element is among its competing phases.", "r²SCAN can give a metal moments that are too large, or that the real one lacks, and can choose the wrong order."], "caution": "The crystal's structure or ground state is in some doubt; see the notes after the results.", "structure": {"cell": {"a": 8.459, "b": 5.114, "c": 8.665}, "sites": [["Ti", "4c", 0.2565, 0, 0], ["Ti", "4d", 0, 0.241, 0.4045], ["Ta", "4c", 0.2033, 0, 0.6619], ["Ta", "4c", 0.3255, 0, 0.3301], ["Cr", "2a", 0, 0, 0.16], ["Cr", "2b", 0.5, 0, 0.8258], ["Cr", "4e", 0.5, 0.24, 0.5831]], "relaxed_in": "r²SCAN", "starting_structure": "a calculated one from the Alexandria database"}, "ground_state": {"method": "r²SCAN", "program": "dft", "energy_above_hull_meV_per_atom": 93, "magnetic_order": "ferrimagnetic", "kind_of_order_is_decided_in_this_method": false}, "notes_on_the_results": {"notes": ["The anisotropy is not settled, since the spins' response to spin–orbit coupling comes out unstable. An unstable response may be the method's fault, or the calculated collinear order may be no minimum.", "The remaining notes are on the crystal's structure and ground state.", "The magnetic order is undecided, since the lowest states are too close to rank with confidence."]}, "run_times": {"this_calculation": ["r²SCAN single point with force-theorem magnetic anisotropy, stopped by an error, 3 runs (12 atoms, 180 k-points, spin-polarised): 42 s to 2.9 min each on 16 vCPUs, summing to 5.3 min."]}}